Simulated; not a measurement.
{"molecule": "In(MeCp)Me", "what": "The cross section and rate for the ionisation of methyl(methylcyclopentadienyl)indium by electrons, with its polarisability, in the gas", "formula": "C7H10In", "ligands": {"MeCp": "methylcyclopentadienyl", "Me": "methyl"}, "about": "Each species is calculated as one molecule in vacuum, in its lowest form found. Molecules are chosen to fill series, and some have never been made.", "series": ["The ions of M(MeCp)Me, in the gas", "The ions of InMeX, in the gas", "The ions of In(MeCp)Meₙ, in the gas"], "method": {"structure": "The lowest form found of the neutral, a doublet, from starts that the learned potential OrbMol-v2 proposed. It was relaxed in ωB97X-D3(BJ), in PySCF.", "cross_section": "The binary-encounter-Bethe (BEB) model of Kim and Rudd (Phys. Rev. A 50, 3954), a formula with no fitted constant, on the binding and kinetic energies of Hartree–Fock orbitals from PySCF 2.15.1. Those are in def2-TZVP. The level with the largest share (96%) of the orbital that ωB97X-D3(BJ)'s ion lacks is moved to ωB97M-V's vertical ionisation energy, as is any that lies above that, and the others keep Hartree–Fock's energies, which are often too deep. The rates depend strongly on those levels, so they're rougher than the peak. It's the total over all the ions that a collision gives, but leaves out excitation followed by autoionisation. Orbitals of like energies are listed together. Atoms beyond Ne have that basis uncontracted, and SBKJC core potentials, after Huo and Kim (Chem. Phys. Lett. 319, 576). Ionisation from those cores is left out.", "on_G₀W₀'s_levels": "The same sum, on ωB97X-D3(BJ)'s orbitals in that basis, with their binding energies from PySCF's G₀W₀ (density-fitted, by analytic continuation), and with no level moved. Each estimates a band of the photoelectron spectrum, without spin–orbit coupling, though beyond about 20 eV a real band often breaks up into satellites. Levels that DFT puts deeper than 40 eV only keep DFT's energies, and are marked so. A level's make-up is Löwdin's, in the free atoms' orbitals. Each spin has levels of its own, which only roughly stand for the ion's multiplets.", "dipole_and_polarisability": "ωB97M-V without its VV10 term, in PySCF, with all electrons in x2c-TZVPPall and diffuse functions. The polarisability is the electronic part alone, from the dipole in small static fields."}, "checks_against_measurements": ["On 13 measured peak cross sections of main-group molecules (etchants, CO2 and halides of Si, Ga, Ge and Sn), BEB on Hartree–Fock's levels is off by a mean of 1.54 Å² (20.6%), and it misses the limits that were set beforehand (20% in values, 50% in their differences, and 85% of those with the right sign). Its mean signed error is -9.8%, and its largest is 3.71 Å². Its differences between related molecules are 38% off, and 10 of the 11 that are clearly not zero have the right sign. On those 13, BEB on G₀W₀'s levels is off by 22.7%, and misses the limits too. On 7 more (alcohols, oxides of nitrogen and C2H2), which are too few to judge, the two are off by 12.5% and 20.6%, or 16.1% and 19.5% with a rough value for SiMe4.", "The rates, and the cross sections away from the peak, aren't checked.", "On 240 measured photoelectron bands up to 20 eV, of 50 small closed-shell molecules with no metal (matched in order), G₀W₀ is off by a mean of 0.24 eV (1.6%) and at most 1.0 eV, which passes the limit of 3% that was set beforehand. On 58 measured first bands of closed shells, many with heavy atoms, G₀W₀ is off by a mean of 0.15 eV (1.3%) and at most 0.5 eV, which passes the limit of 3% that was set beforehand. Radicals' aren't checked.", "On 16 measured polarisabilities (of hydrides, halides, three metallocenes and OsO4), ωB97M-V is off by a mean of 0.31 Å³ (3.6%), which passes the limit of 6% that was set beforehand, as do its trends. It had no case like this one, so this counts as unchecked."], "vertical_ionisation_energy_eV": {"ωB97M-V": 6.53, "PBE0-D3(BJ)": 6.44, "r²SCAN-D4": 6.46, "B2GP-PLYP-D3(BJ)": 6.39, "CCSD(T)": 6.43}, "Hartree–Fock_orbitals_[binding_eV,kinetic_eV,electrons]": [[6.8, 28.9, 1, "moved to the ionisation energy"], [8.0, 29.1, 1], [8.5, 28.0, 2], [8.9, 25.4, 1], [9.8, 24.3, 1], [11.9, 28.5, 1], [13.4, 35.6, 2], [13.9, 38.7, 2], [14.5, 25.9, 2], [14.6, 34.6, 4], [14.8, 26.2, 3], [15.0, 25.6, 1], [15.6, 28.2, 2], [16.1, 22.9, 2], [18.3, 30.8, 2], [19.5, 33.3, 2], [20.1, 35.1, 2], [24.2, 40.0, 3], [25.0, 43.2, 1], [25.7, 48.5, 2], [27.0, 92.1, 2], [27.4, 118.5, 6], [27.6, 104.8, 2], [27.7, 73.8, 1], [27.9, 84.5, 1], [31.8, 38.3, 2], [96.8, 89.6, 6], [144.1, 59.7, 2], [305.4, 435.9, 14]], "BEB_cross_section_Å²": {"8 eV": 0.295, "10 eV": 1.37, "12 eV": 2.69, "15 eV": 4.66, "20 eV": 8.98, "30 eV": 15.1, "50 eV": 20.2, "70 eV": 21.2, "100 eV": 20.5, "200 eV": 16.2, "500 eV": 9.59, "1000 eV": 5.85}, "its_peak": {"eV": 72, "Å²": 21.2}, "BEB_rate_coefficient_for_Maxwellian_electrons_m³_per_s": {"kT = 2 eV": {"value": 1.6e-15, "with_the_methods'_highest_and_lowest_ionisation_energies": [1.6e-15, 1.6e-15]}, "kT = 3 eV": {"value": 8.1e-15, "with_the_methods'_highest_and_lowest_ionisation_energies": [8.1e-15, 8.3e-15]}, "kT = 5 eV": {"value": 3.8e-14, "with_the_methods'_highest_and_lowest_ionisation_energies": [3.8e-14, 3.9e-14]}, "kT = 10 eV": {"value": 1.6e-13, "with_the_methods'_highest_and_lowest_ionisation_energies": [1.6e-13, 1.7e-13]}}, "on_G₀W₀'s_levels": {"G₀W₀_levels_[binding_eV,kinetic_eV,electrons,make-up]": [[6.6, 31.7, 1, "46% C 2p, 31% In 5s"], [8.0, 30.6, 1, "83% C 2p"], [8.3, 29.9, 2, "88% C 2p"], [8.6, 28.5, 1, "76% C 2p"], [9.9, 26.3, 1, "62% C 2p, 26% In 5s"], [10.9, 28.7, 1, "71% C 2p"], [12.2, 36.4, 2, "73% C 2p, 25% H 1s"], [12.5, 39.4, 2, "88% C 2p"], [13.2, 36.1, 4, "73% C 2p, 24% H 1s"], [13.6, 26.6, 4, "60% C 2p, 34% H 1s"], [13.9, 26.0, 2, "60% C 2p, 32% H 1s"], [14.4, 28.6, 2, "61% C 2p, 33% H 1s"], [14.5, 23.2, 2, "75% C 2p"], [16.4, 32.7, 2, "63% C 2p, 21% H 1s"], [17.3, 32.9, 2, "53% C 2p, 25% H 1s"], [17.7, 35.8, 2, "51% C 2p, 24% C 2s"], [21.0, 45.1, 2, "44% C 2s, 27% C 2p"], [21.3, 41.1, 1, "46% C 2s, 36% H 1s"], [21.7, 47.0, 1, "45% C 2s, 34% H 1s"], [21.9, 55.4, 2, "46% C 2s, 25% C 2p"], [23.6, 112.3, 8, "89% In 4d"], [23.6, 121.1, 1, "99% In 4d"], [23.8, 51.0, 2, "48% C 2s, 20% C 2p"], [23.8, 102.5, 1, "81% In 4d"], [26.6, 38.7, 2, "63% C 2s, 24% C 2p"], [84.5, 89.9, 6, "100% In 4p", "DFT's"], [127.7, 60.5, 2, "99% In 4s", "DFT's"], [279.4, 435.5, 14, "99% C 1s", "DFT's"]], "BEB_cross_section_Å²": {"8 eV": 0.252, "10 eV": 1.34, "12 eV": 2.68, "15 eV": 5.33, "20 eV": 10.4, "30 eV": 17.4, "50 eV": 22.9, "70 eV": 23.8, "100 eV": 22.9, "200 eV": 18.1, "500 eV": 10.6, "1000 eV": 6.48}, "its_peak": {"eV": 70, "Å²": 23.8}, "BEB_rate_coefficient_for_Maxwellian_electrons_m³_per_s": {"kT = 2 eV": 1.6e-15, "kT = 3 eV": 8.7e-15, "kT = 5 eV": 4.3e-14, "kT = 10 eV": 1.9e-13}, "agreement": "Its first level, at 6.61 eV, is 1% above ωB97M-V's vertical ionisation energy. Its peak is 13% above that on Hartree–Fock's levels, and its rate at kT = 3 eV is 7% above theirs."}, "in_ωB97M-V": {"dipole_moment_D": 0.74, "mean_polarisability_Å³": 19.4}, "atoms_in_ωB97X-D3(BJ)_Å": "In 0.000 0.000 0.000; C 2.236 -0.112 -1.371; C 2.652 -0.076 -0.018; C 3.479 0.997 0.633; C 2.158 -1.254 0.610; C 1.480 -2.039 -0.371; C 1.509 -1.318 -1.595; H 2.452 0.652 -2.121; H 4.556 0.781 0.536; H 3.297 1.980 0.173; H 3.256 1.079 1.708; H 2.335 -1.541 1.648; H 1.012 -3.010 -0.206; H 1.086 -1.649 -2.544; C 0.180 2.182 0.467; H -0.821 2.591 0.658; H 0.821 2.277 1.355; H 0.646 2.666 -0.403", "run_times": ["ωB97X-D3(BJ) relaxations of a neutral species, with its vibrations, and its single points in four functionals and with spin–orbit coupling, and its ions at that structure, its Hartree–Fock orbitals and its dipole in small fields, in PySCF (18 atoms): 867 s on 8 vCPUs (AMD EPYC).", "ωB97X-D3(BJ) single points of a neutral and its cation, with the neutral's Hartree–Fock orbitals and G0W0 levels, in PySCF (18 atoms): 241 s on 8 vCPUs (AMD EPYC)."]}